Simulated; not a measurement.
{"formula": "Sc4Rh2PtSn", "space_group": "R-3m", "property": "electric field gradients and quadrupole couplings", "method": {"name": "r²SCAN", "program": "dft", "known_error": "These runs use's own PAW data, which differ from the ground state's."}, "notes": ["The gradients are for atoms at rest. Vzz is the tensor's principal value of largest size. A coupling is the size of eQVzz/h, for the isotope's tabulated quadrupole moment Q (Stone, IAEA, INDC(NDS)-0833, 2021). A site's number counts its element's sites in the structure's order.", "Spin–orbit coupling is left out, which can move the gradients at and beside Pt and Sn. In our tests it moved some heavy elements' by next to nothing, and Bi's in Bi₂Se₃ by over half.", "We haven't compared a gradient at Pt with measurement, so the known error doesn't cover it."], "caution": "Some of these results are doubtful; see the notes after them.", "values": {"sites": {"Sc1": {"Vzz_1e21_V_per_m2": -0.76, "asymmetry": 0.0, "isotope": "45Sc", "quadrupole_coupling_size_MHz": 4.02, "highest_NQR_line_MHz": 0.861}, "Sc2": {"Vzz_1e21_V_per_m2": 0.94, "asymmetry": 0.0, "isotope": "45Sc", "quadrupole_coupling_size_MHz": 5.02, "highest_NQR_line_MHz": 1.08}, "Rh": {"Vzz_1e21_V_per_m2": -0.08, "asymmetry": 0.0}, "Pt": {"Vzz_1e21_V_per_m2": 4.97, "asymmetry": 0.0, "Vzz_axis": "along c (towards a neighbouring Sc)"}, "Sn": {"Vzz_1e21_V_per_m2": -1.24, "asymmetry": 0.0}}}, "structure": {"cell": {"a": 4.689, "c": 23.078}, "sites": [["Sc", "6c", 0, 0, 0.1183], ["Sc", "6c", 0, 0, 0.3698], ["Rh", "6c", 0, 0, 0.2472], ["Pt", "3a", 0, 0, 0], ["Sn", "3b", 0, 0, 0.5]], "relaxed_in": "r²SCAN", "starting_structure": "a calculated one from the Alexandria database"}, "ground_state": {"method": "r²SCAN", "program": "dft", "energy_above_hull_meV_per_atom": 100, "magnetic_order": "none"}, "notes_on_the_results": {"notes": ["By Löwdin's projections in the DFT code, Pt's d orbitals hold 9.00 electrons, and dxy + dx²−y² − (dxz + dyz)/2 − dz² is +0.02, with z along the axis of Vzz. These counts move charge from anions to cations, so they compare only between sites with like neighbours, and to about 0.03 electron. A positive imbalance makes Vzz more positive, but uneven p orbitals, which aren't counted, often outweigh it.", "The gradient at Pt is what is left of large parts that cancel.", "At Sc1, Sc2, Rh and Sn, a coarser mesh of k-points may change the gradient by up to a quarter, or by 0.04 × 10²¹ V/m² where it is small."]}, "run_times": {"this_property": ["r²SCAN single point with electric field gradients (8 atoms, 2,916 k-points): 55 s on 4 vCPUs (Intel Xeon).", "r²SCAN single point with electric field gradients on a coarser k-mesh as a check (8 atoms, 1,372 k-points): 83 s on 4 vCPUs (Intel Xeon).", "r²SCAN single point (8 atoms, 784 k-points): 24 s on 4 vCPUs (Intel Xeon).", "Together these used 11 vCPU-minutes."]}}